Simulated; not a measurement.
{"formula": "Ge4Te3Se", "space_group": "P2/c", "property": "band gap", "method": {"name": "HSE06, without phonons or spin–orbit coupling, but for the values that name the coupling", "program": "dft"}, "notes": ["HSE06's band edges were sought on its k-mesh, at points where the ground state's bands lie at or near their edges, and where its own levels pointed to a narrower gap. So a place that symmetry doesn't fix is usually taken from those bands, and is only rough.", "The change that spin–orbit coupling makes to the gap is from HSE06 made self-consistent with it.", "Coordinates of k are in the reciprocal axes of the conventional cell."], "structure": {"cell": {"a": 7.178, "b": 8.523, "c": 7.197, "beta": 109.95}, "sites": [["Ge", "4g", 0.2473, 0.1483, 0.4917], ["Ge", "4g", 0.2679, 0.3413, 0.0157], ["Te", "2e", 0, 0.3722, 0.25], ["Te", "2e", 0, 0.8774, 0.25], ["Te", "2f", 0.5, 0.6231, 0.25], ["Se", "2f", 0.5, 0.1377, 0.25]], "relaxed_in": "r²SCAN+rVV10", "starting_structure": "a calculated one from the Alexandria database"}, "values": {"band_gap_eV": 0.59, "gap_type": "indirect", "valence_top_at": "near k = (0.42, 0, −0.41)", "conduction_bottom_at": "Γ", "least_direct_gap_eV": 0.67, "least_direct_gap_at": "near k = (0.42, 0, −0.41)", "band_gap_with_spin_orbit_eV": 0.55, "least_direct_gap_with_spin_orbit_eV": 0.6}, "ground_state": {"method": "r²SCAN+rVV10", "program": "dft", "energy_above_hull_meV_per_atom": 60, "band_gap_eV": 0.32, "band_gap_with_spin_orbit_eV": 0.29, "magnetic_order": "none"}, "notes_on_the_results": {"notes": ["The coupling changes the ground state's gap, and its direct gaps on average, by so little that the bands are taken not to be inverted by it."], "on_the_method": {"known_error": "In our tests on 27 semiconductors to which it gave under 1 eV, HSE06 missed the measured gap by 0.2 eV on average."}}, "run_times": {"this_property": ["HSE06 single point with band energies (16 atoms, 40 k-points, bands at 9 k-points): 51 s on 32 vCPUs (AMD EPYC).", "HSE06 single point with band energies, 2 runs (16 atoms): 38 s (8 k-points, bands at 9 k-points) and 54 s (3×3×3 k-mesh, bands at 10 k-points) on 16 vCPUs (Intel Xeon 6975P-C).", "HSE06+SOC single point with band energies, 4 runs (16 atoms, 3×3×3 k-mesh): from 6.4 min (bands at 1 k-point) to 17 min (bands at 14 k-points) on 16 vCPUs, summing to 41 min.", "Together these used 12 vCPU-hours."]}}